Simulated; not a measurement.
{"material": "P4/mmm TiAl(101) on P-62m Pd₂Si(11-21)", "family": "joints between two conductors", "design": {"substrate": "Pd2Si", "film": "TiAl", "fit": 1}, "method": "One abrupt interface between two stoichiometric slabs in vacuum, at 0 K, with the film strained to the substrate. Indices are on the axes of each space group's standard setting. Each crystal was relaxed beforehand in r²SCAN+rVV10 in VASP. The learned potential PET-MAD ranked its faces and endings, and with D3 chose the arrangement, and but for magnetic metals and some other magnets set the film's thinning and inner displacements and each slab's far face, which DFT holds as they are. r²SCAN+rVV10 in our DFT code (PAW, 480 eV, dipole correction) relaxed up to 6 Å on each side of the interface, and the same atoms of each slab alone, for up to three pairs of endings. The values are those of the pair with the highest work of separation less the cost of its two cuts, which is the potential's less what the bare slabs gain in DFT.", "check_against_measurements": {"summary": "The works were compared with published values for 30 pairs. The 6 pairs of solid elements, whose values rest on estimated surface energies, were 0.27 J/m² off (root mean square), but the 24 of a metal on a carbide, nitride or boride, mostly measured as liquid drops and then raised by 28% (the median by which the solid metals' calculated surface energies exceed their liquids' measured surface tensions), were 1.3 J/m² too high on average, and their differences hardly beat predicting none (1.15 against 1.26 J/m²). The work functions of 41 faces, nearly all of elements, were 0.31 eV off, and 0.11 eV too low on average. Works between other compounds, and the distance, are unchecked. About a fifth of the library was added after this comparison: most of its magnets, ordered alloys and semimetals, every crystal of over 24 atoms, and those with Pr, Nd or a noble gas.", "properties": {"work of separation": {"bar": "missed, with an error in a change of 1.18 J/m², against a bar of 0.45 and 1.44 for predicting no change", "least_change_taken_as_resolved": "1.45 J/m²"}, "contact potential": {"bar": "missed, with an error in a change of 0.41 eV, against a bar of 0.30 and 0.82 for predicting no change", "least_change_taken_as_resolved": "0.45 eV"}}}, "warnings": ["Nothing tests how far the two crystals would react in time, or whether this interface could be grown. Other faces, endings or oxygen contents can give very different values."], "substrate": {"formula": "Pd2Si", "space_group": "P-62m", "lattice_lengths_A": [6.466, 6.466, 3.492], "face": "(11-21)", "cells_in_the_ending": 1, "outer_planes_before_relaxing": "Pd₂Si₂, Pd₃ at 0.6 Å, PdSi at 1.2 Å, Pd₂Si₂ at 2.5 Å", "on_the_relaxed_bare_face": "each element's outermost atom lies at a depth of 0.0 Å for Si and 0.0 Å for Pd", "bare_work_function_eV": 5.08}, "film": {"formula": "TiAl", "space_group": "P4/mmm", "lattice_lengths_A": [2.806, 2.806, 4.061], "face": "(101)", "cells_in_the_ending": 1, "outer_planes_before_relaxing": "TiAl, TiAl at 2.3 Å", "on_the_relaxed_bare_face": "each element's outermost atom lies at a depth of 0.0 Å for Al and 0.2 Å for Ti", "note": "The lattice lengths are the unstrained crystal's, and the bare levels the strained film's.", "bare_work_function_eV": 4.47}, "fit": "4 cells of TiAl(101) on 1 of Pd₂Si(11-21), with [12-1] along [1-213], in 53.3 Å² and 85 atoms; the film is strained by −0.2% and −3.6% in the plane and +0.7% along its normal", "values": {"work_of_separation_J_per_m2": 3.61, "shortest_distance_across_A": 2.47, "contact_potential_eV": -0.62}, "standard_errors": {}, "definitions": {"work_of_separation_J_per_m2": "The energy to part the interface into two relaxed slabs, with the film still strained.", "shortest_distance_across_A": "The shortest distance between an atom of the substrate and one of the film.", "contact_potential_eV": "The film's work function less the substrate's, on the bare faces that join."}, "search": ["the learned potential PET-MAD, with D3's dispersion, relaxed 32 placings, and has a work of separation of 3.77 J/m² for this one", "Pd₂Si ends, before relaxing and in one cell of its face, in Pd₂Si₂, Pd₃ at 0.6 Å, PdSi at 1.2 Å, Pd₂Si₂ at 2.5 Å", "TiAl ends, before relaxing and in one cell of its face, in TiAl, TiAl at 2.3 Å", "TiAl's (101) is (111) on the fcc-like axes that are often used for it"], "other_endings": [], "bonding": "shortest distance across 2.47 Å (Al–Pd, the film's atom first); contacts within 1.17 times their covalent radii and 0.7 Å of both atoms' shortest: Al–Pd 15.0 per nm² at 2.47–2.98 Å, Ti–Si 9.4 per nm² at 2.49–2.89 Å, Ti–Pd 15.0 per nm² at 2.80–3.31 Å", "structure": {"cell_A": [[7.348, 0.0, 0.0], [1.185, 7.252, 0.0], [0.0, 0.0, 35.84]], "symbols": "Si Pd Pd Pd Pd Pd Pd Si Si Si Pd Pd Pd Pd Pd Pd Si Si Si Pd Pd Pd Pd Pd Pd Si Si Si Pd Pd Pd Pd Pd Pd Si Si Si Pd Pd Pd Pd Pd Pd Si Si Ti Al Ti Al Ti Al Ti Al Ti Al Ti Al Ti Al Ti Al Ti Al Ti Al Ti Al Ti Al Ti Al Ti Al Ti Al Ti Al Ti Al Ti Al Ti Al Ti Al", "substrate_atoms": 45, "positions_from_the_learned_potential_A": [[1.78, 6.55, 7.09], [3.29, 4.77, 7.07], [5.07, 2.7, 7.57], [0.49, 1.67, 7.51], [6.81, 7.05, 7.51], [8.03, 4.5, 8.07], [2.8, 0.05, 8.07], [5.47, 5.14, 8.01], [2.59, 2.69, 8.0], [6.16, 1.41, 9.26], [1.56, 6.81, 9.49], [3.36, 4.68, 9.85], [6.07, 3.8, 9.93], [3.81, 1.87, 9.93], [6.18, 6.57, 10.25], [1.06, 2.21, 10.25], [3.67, 7.22, 10.55], [0.82, 4.8, 10.55], [4.5, 3.35, 11.71], [6.1, 1.47, 11.74], [1.73, 6.62, 12.21], [4.43, 5.73, 12.26], [2.17, 3.81, 12.26], [3.4, 1.26, 12.67], [6.74, 4.09, 12.66], [0.84, 1.88, 12.82], [6.54, 6.72, 12.82], [2.83, 5.33, 14.08], [4.42, 3.48, 14.16], [6.16, 1.33, 14.59], [1.51, 0.44, 14.62], [7.84, 5.78, 14.61], [1.7, 3.22, 14.95], [5.05, 6.16, 14.97], [6.57, 3.81, 15.19], [3.66, 1.46, 15.23], [7.23, 0.05, 16.5], [2.63, 5.4, 16.56], [4.71, 3.38, 16.99], [7.32, 2.4, 17.05], [4.96, 0.55, 17.07], [7.18, 5.22, 17.26], [2.16, 0.77, 17.29], [4.77, 5.82, 17.42], [2.27, 3.22, 17.4], [7.91, 3.62, 28.64], [5.32, 4.51, 28.77], [5.86, 6.04, 26.34], [6.33, 3.32, 26.36], [6.88, 4.83, 24.04], [7.35, 2.11, 24.04], [7.87, 3.64, 21.73], [5.28, 4.53, 21.74], [5.93, 6.09, 19.6], [6.32, 3.34, 19.24], [5.78, 1.81, 28.64], [3.18, 2.7, 28.77], [3.72, 4.22, 26.34], [4.2, 1.5, 26.36], [4.75, 3.02, 24.04], [5.22, 0.3, 24.04], [5.77, 1.81, 21.63], [3.17, 2.74, 21.75], [3.71, 4.25, 19.42], [4.16, 1.55, 19.26], [4.83, 7.25, 28.64], [1.05, 0.89, 28.77], [1.59, 2.41, 26.34], [3.25, 6.94, 26.36], [2.61, 1.2, 24.04], [4.27, 5.74, 24.04], [3.63, 0.03, 21.74], [1.0, 0.89, 21.76], [1.53, 2.35, 19.61], [3.27, 6.91, 19.5], [2.7, 5.43, 28.64], [7.45, 6.33, 28.77], [6.8, 0.6, 26.34], [1.12, 5.13, 26.36], [1.66, 6.64, 24.04], [2.14, 3.92, 24.04], [2.68, 5.43, 21.73], [7.45, 6.37, 21.75], [6.84, 0.56, 19.32], [1.14, 5.08, 19.4]], "relaxed_positions_A": [[1.78, 6.55, 7.09], [3.29, 4.77, 7.07], [5.07, 2.7, 7.57], [0.49, 1.67, 7.51], [6.81, 7.05, 7.51], [8.03, 4.5, 8.07], [2.8, 0.05, 8.07], [5.47, 5.14, 8.01], [2.59, 2.69, 8.0], [6.16, 1.41, 9.26], [1.56, 6.81, 9.49], [3.36, 4.68, 9.85], [6.07, 3.8, 9.93], [3.81, 1.87, 9.93], [6.18, 6.57, 10.25], [1.06, 2.21, 10.25], [3.67, 7.22, 10.55], [0.82, 4.8, 10.55], [4.5, 3.35, 11.71], [6.1, 1.47, 11.74], [1.73, 6.62, 12.21], [4.43, 5.73, 12.26], [2.17, 3.81, 12.26], [3.41, 1.26, 12.68], [6.74, 4.1, 12.66], [0.83, 1.89, 12.85], [6.53, 6.74, 12.85], [2.83, 5.33, 14.08], [4.42, 3.48, 14.16], [6.17, 1.34, 14.62], [1.52, 0.45, 14.63], [7.84, 5.79, 14.62], [1.7, 3.23, 14.98], [5.04, 6.17, 14.99], [6.59, 3.8, 15.2], [3.67, 1.45, 15.23], [7.25, 0.04, 16.51], [2.66, 5.39, 16.56], [4.72, 3.38, 16.98], [7.34, 2.4, 17.1], [4.96, 0.53, 17.1], [7.21, 5.22, 17.28], [2.17, 0.76, 17.3], [4.79, 5.8, 17.45], [2.3, 3.21, 17.44], [7.94, 3.59, 28.67], [5.34, 4.48, 28.81], [5.88, 6.01, 26.38], [6.36, 3.29, 26.4], [6.91, 4.8, 24.08], [7.38, 2.08, 24.08], [7.88, 3.63, 21.76], [5.3, 4.51, 21.77], [5.96, 6.06, 19.63], [6.33, 3.32, 19.25], [5.81, 1.78, 28.67], [3.21, 2.67, 28.81], [3.75, 4.19, 26.38], [4.23, 1.47, 26.4], [4.77, 2.99, 24.08], [5.25, 0.27, 24.08], [5.78, 1.81, 21.65], [3.19, 2.71, 21.78], [3.73, 4.24, 19.47], [4.19, 1.54, 19.27], [4.86, 7.22, 28.67], [1.08, 0.86, 28.81], [1.62, 2.38, 26.38], [3.28, 6.91, 26.4], [2.64, 1.17, 24.08], [4.3, 5.7, 24.08], [3.64, 0.02, 21.77], [1.01, 0.87, 21.8], [1.56, 2.32, 19.64], [3.3, 6.9, 19.51], [2.72, 5.4, 28.67], [7.48, 6.3, 28.81], [6.83, 0.57, 26.38], [1.14, 5.1, 26.4], [1.69, 6.61, 24.08], [2.17, 3.89, 24.08], [2.69, 5.42, 21.76], [7.47, 6.35, 21.79], [6.86, 0.53, 19.33], [1.16, 5.06, 19.41]], "largest_force_eV_per_A": 0.014}, "run_times": ["structure search with the learned potential PET-MAD and D3 (85 atoms): 117 s on 16 vCPUs (Intel Xeon).", "r²SCAN+rVV10 relaxation of a slab in our DFT code, 3 runs (40 to 85 atoms): 24 to 170 s each on 16 vCPUs (AMD EPYC, Intel Xeon).", "r²SCAN+rVV10 single point of a slab in our DFT code, 3 runs (40 to 85 atoms): 48 to 242 s each on 16 vCPUs (AMD EPYC, Intel Xeon)."]}